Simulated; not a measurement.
{"formula": "C18H10Cl2N4O4", "space_group": "P-1", "property": "Bader charges", "method": {"name": "r²SCAN+rVV10, with Bader's analysis of the density", "program": "our DFT code", "known_error": "In our tests on over 100 crystals, our DFT code's and VASP's mean charges of an element differed by 0.01 e in the median, and by about 0.3 e at most, in perchlorates, where our DFT code's match a calculation with all the electrons."}, "notes": ["Sites are numbered by element in the order of the structure's list, and are given only where an element's atoms differ by 0.05 e or more.", "A Bader charge is not an oxidation state: in a salt it's usually smaller, and in an alloy it also counts how the atoms share the space.", "Our own script averages the atoms' charges, and gives any maximum of the density on a bond between two like atoms of a non-metal or metalloid to those atoms.", "The remaining notes are on the crystal's structure and ground state.", "In a crystal of molecules, the gap in r²SCAN+rVV10 was typically 35 to 45% narrower than by G₀W₀ in our tests."], "structure": {"cell": {"a": 4.57, "b": 9.402, "c": 9.687, "alpha": 108.82, "beta": 92.23, "gamma": 94.17}, "sites": [["C", "2i", 0.0561, 0.1552, 0.3948], ["C", "2i", 0.0544, 0.1145, 0.7667], ["C", "2i", 0.1067, 0.6739, 0.1114], ["C", "2i", 0.0958, 0.9542, 0.7273], ["C", "2i", 0.1769, 0.2274, 0.7224], ["C", "2i", 0.1927, 0.6543, 0.6387], ["C", "2i", 0.3039, 0.9051, 0.8053], ["C", "2i", 0.3507, 0.7531, 0.7611], ["C", "2i", 0.3873, 0.2125, 0.6062], ["H", "2i", 0.2329, 0.6023, 0.0294], ["H", "2i", 0.2218, 0.5347, 0.6011], ["H", "2i", 0.4532, 0.3223, 0.5963], ["H", "2i", 0.4319, 0.9866, 0.8966], ["H", "2i", 0.4189, 0.8403, 0.3732], ["O", "2i", 0.1315, 0.8228, 0.1266], ["O", "2i", 0.2632, 0.1078, 0.4677], ["N", "2i", -0.0064, 0.7009, 0.562], ["N", "2i", 0.0715, 0.3622, 0.8024], ["Cl", "2i", 0.3878, 0.3114, 0.1449]], "relaxed_in": "r²SCAN+rVV10", "starting_structure": "a measured one from the Crystallography Open Database"}, "values": {"mean_charges_e": {"C": 0.5, "H": 0.11, "O": -1.14, "N": -1.28, "Cl": -0.24}, "charges_of_unlike_sites_e": {"C1": 1.22, "C2": 0.43, "C3": 1.17, "C4": 0.07, "C5": 0.47, "C6": 0.61, "C7": 0.02, "C8": 0.06, "C9": 0.47, "H1": 0.17, "H2": 0.13, "H3": 0.08, "H4": 0.09, "H5": 0.08, "N1": -1.31, "N2": -1.24}, "mean_basin_volumes_Å3": {"C": 8.6, "H": 5.8, "O": 13.6, "N": 16.1, "Cl": 29.3}}, "ground_state": {"method": "r²SCAN+rVV10", "program": "our DFT code", "energy_above_hull_meV_per_atom": 360, "magnetic_order": "none"}, "notes_on_the_results": {"notes": ["The remaining notes are on the crystal's structure and ground state.", "Its volume ends 6% smaller than in the measured structure from which it began. The calculation leaves out thermal and zero-point expansion."]}, "run_times": {"this_property": ["Our DFT code, r²SCAN+rVV10 single point with Bader charges (38 atoms, 96 k-points): 29 s on 16 vCPUs (Intel Xeon)."]}}